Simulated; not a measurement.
{"formula": "Pd7Cu2Ag3", "space_group": "Fmmm", "property": "plasma frequency and Fermi velocity", "method": {"name": "r²SCAN", "program": "The DFT code and BoltzTraP2 26.3.1", "known_error": "In our tests on 28 metals, its plasma frequencies missed the measured ones by 13% in the median and were mostly too high, most of all in the magnets Fe and FeSn, at 1.7 and 2.6 times the measured."}, "notes": ["The sums over the Fermi surface are at 300 K, without spin–orbit coupling. The plasma frequency is Drude's, unscreened. All electrons are taken to have one mean free path λ, which isn't calculated. Correlations that make electrons heavier are left out."], "caution": "Some of these results are doubtful; see the notes after them.", "structure": {"cell": {"a": 5.51, "b": 7.889, "c": 16.504}, "sites": [["Pd", "4a", 0, 0, 0], ["Pd", "8f", 0.25, 0.25, 0.25], ["Pd", "16j", 0.25, 0.25, 0.0852], ["Cu", "8i", 0, 0, 0.3338], ["Ag", "4b", 0, 0, 0.5], ["Ag", "8i", 0, 0, 0.1692]], "relaxed_in": "r²SCAN", "starting_structure": "a calculated one from the Alexandria database"}, "values": {"plasma_frequency_eV": 5.1, "rms_fermi_velocity_1e5_m_per_s": 5.61, "resistivity_times_mean_free_path_1e-16_ohm_m2": 12.3, "lowest_plasma_frequency_eV": 4.56, "highest_plasma_frequency_eV": 5.35, "resistivity_times_mean_free_path_along_best_axis_1e-16_ohm_m2": 10.3, "resistivity_times_mean_free_path_along_worst_axis_1e-16_ohm_m2": 16.3}, "ground_state": {"method": "r²SCAN", "program": "dft", "energy_above_hull_meV_per_atom": 42, "magnetic_order": "none"}, "notes_on_the_results": {"notes": ["The plasma frequency is 5.35 eV along a, 5.35 along c and 4.56 along b, with a root mean square of 5.10. On their own k-mesh, these sums have 0.47 states per eV and atom at the Fermi level.", "The resistivity times λ is 10.3 × 10⁻¹⁶ Ω m² along a, 11.6 along c and 16.3 along b, with a harmonic mean of 12.3.", "A check of the slopes at some points suggests that the interpolation makes the plasma frequency about 3% too low."]}, "run_times": {"this_property": ["r²SCAN single point with band energies, 32 runs (12 atoms, 256 k-points): from 15 s (bands at 320 k-points) to 2.2 min (bands at 700 k-points) on 16 vCPUs, summing to 28 min.", "BoltzTraP2, band interpolation and Boltzmann transport, 4 runs (12 atoms, 11 bands): from 13 s (77 irreducible k-points) to 20 s (1,407 irreducible k-points) on 4 vCPUs (AMD EPYC), summing to 62 s.", "BoltzTraP2, band interpolation and Boltzmann transport, 2 runs (12 atoms, 11 bands): 56 s (3,982 irreducible k-points) and 9.5 min (11,197 irreducible k-points) on 32 vCPUs.", "Together these used 13 vCPU-hours."]}}